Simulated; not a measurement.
{"formula": "NaOsO3", "space_group": "Pnma", "property": "magnetic ground state among collinear orders", "method": {"name": "r²SCAN", "program": "dft", "known_error": "On insulators without a U in our tests, it told rightly whether a magnet has a net moment or is an antiferromagnet in 124 of 135, missed measured ordered moments by 0.4 μB on average, and gave an order to 9 of 22 that really have none. Its competing phases and elements may have used one too. Put on one zero, their energies agreed within 0.13 meV per atom in nine of ten, but about one magnetic run in fifty ended in another state."}, "notes": ["The moments are spins alone, and a site's is that within a sphere whose radius is about 0.4 of its atom's shortest bond. That holds only a third to three quarters of a 4d or 5d ion's spin.", "The values with spin–orbit coupling rest on a further run, with no atom moved and the spins started along c. All the others leave it out.", "A real form can lie above another if it is made at high pressure or temperature. DFT can also misrank two forms, as r²SCAN puts rutile above anatase, and hcp Co above bcc.", "With spin–orbit coupling a gap in r²SCAN is usually too narrow, so it needn't be nearer the real one than the gap without.", "The magnetic orders were compared without spin–orbit coupling, which is strong on Os, and can change which is lowest."], "caution": "Some of these results are doubtful; see the notes after them.", "values": {"magnetic_order": "antiferromagnetic", "kind_of_order_is_decided_in_this_method": true, "net_moment_μB_per_formula_unit": 0.0, "site_moments_μB": {"Os": [1.04, -1.04]}, "with_spin_orbit": {"sizes_of_spin_moments_μB": {"Os": 0.98}}, "without_it_on_the_same_k_points": {"sizes_of_spin_moments_μB": {"Os": 1.04}}, "list_of_orders": [{"order": "the ground state's order (spins opposed in all of the Os–Os pairs at 3.78 Å, none at 5.30 Å and none at 5.34 Å)", "energy_meV_per_magnetic_atom": -197}, {"order": "spins opposed in 5/6 of the Os–Os pairs at 3.78 Å, none at 5.30 Å and half at 5.34 Å", "energy_meV_per_magnetic_atom": -144}, {"order": "spins opposed in 2/3 of the Os–Os pairs at 3.78 Å, none at 5.30 Å and half at 5.34 Å", "energy_meV_per_magnetic_atom": -94}, {"order": "spins opposed in 2/3 of the Os–Os pairs at 3.78 Å, all at 5.30 Å and half at 5.34 Å", "energy_meV_per_magnetic_atom": -93}, {"order": "parallel spins (0.7 μB on Os)", "energy_meV_per_magnetic_atom": 0}]}, "structure": {"cell": {"a": 5.376, "b": 7.562, "c": 5.314}, "sites": [["Na", "4c", 0.0387, 0.25, 0.491], ["Os", "4a", 0, 0, 0], ["O", "4c", 0.4869, 0.25, 0.5813], ["O", "8d", 0.2087, 0.5413, 0.7071]], "relaxed_in": "r²SCAN", "starting_structure": "a calculated one from the Materials Project"}, "measured": ["The measured magnetic order is antiferromagnetic, in a G-type pattern (quoted by Calder et al., Nature Communications, 2015).", "The measured ordered moment of its Os atoms is 1 μB, by neutrons and x-rays (quoted by Aczel et al., arXiv:1209.4882, 2012).", "A real order can be non-collinear, or repeat over a longer distance than any of the few arrangements that are calculated.", "An ordered moment that is measured by neutrons includes the orbital part, and in an antiferromagnet is lowered by zero-point fluctuations of the spins, while a calculated one is the spin within a sphere."], "ground_state": {"method": "r²SCAN", "program": "dft", "energy_above_hull_meV_per_atom": 7}, "notes_on_the_results": {"notes": ["By their coarse meshes of k-points, the list's energies can be several meV off.", "The crystal lies 7 meV per atom above another structure of this formula, one from our own calculations in space group P2_1/m.", "Spins are opposed in all of the Os–Os pairs at 3.78 Å and in none at 5.31 Å. The spins form alternating (110) layers, 2.2 Å apart. The pairs that O bridges at over 140° are Os–O–Os at 3.78 Å (153 to 154°), all opposed.", "This is the lowest state found from 18 collinear starts. The list's distances and energies, per Os, are from rougher runs with fewer k-points, on the structure relaxed from parallel spins. With the two compared states relaxed and with the full k-points, this state lies 201 meV per Os below parallel spins. The list leaves out further states, from −76 up. In the list, the state at 0 is a metal.", "Without a U, the gap in r²SCAN of a compound with moments on an open d shell can be several times too narrow."]}}